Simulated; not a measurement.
{"formula": "CoZnGe", "space_group": "P4/nmm", "property": "relaxed structure and formation energy", "method": {"name": "r²SCAN", "program": "dft", "known_error": "On alloys and other crystals with few anions or none in our tests, it missed measured formation enthalpies by 0.05 eV per atom and volumes by 1.5% on average. Its competing phases and elements may have used any of our builds. Put on one zero, their energies agreed within 0.13 meV per atom in nine of ten, but about one magnetic run in fifty ended in another state."}, "notes": ["A learned potential took the relaxation's first steps, and DFT finished it. No distortion of lower symmetry was looked for, except any that an order of spins or orbitals brings, so the crystal may be unstable against one.", "The hull is built from a list of measured and predicted phases of these elements, in the same method. Most of those were relaxed by a learned potential and then loosely by DFT, which in a few left the potential's cell as it was.", "In our tests the cohesive energies of 22 transition metals missed by 0.4 eV per atom on average, and a compound carries its elements' errors in proportion.", "The states at the Fermi level are averaged over about 0.1 eV.", "The formation energy is relative to ferromagnetic fcc Co (lower in r²SCAN than its usual form), hcp Zn and diamond Ge.", "Our list of phases has no other structure of this formula, so none was compared.", "r²SCAN puts the magnetic metals Cr, Fe and Co too low in energy beside many of their compounds, so one that has been made can seem unstable, most of all where that element is among its competing phases. In our tests, the formation energies of CoSb, Co₂P, Zr₂Co, HfCo₂, FeGe, FeSi and Cr₃Si lay about 0.1 to 0.2 eV per atom above measured ones, but those of Pt's alloys with Cr or Fe (CrPt₃, FePt, FePt₃ and Fe₃Pt) lay about as far below."], "structure": {"origin_choice": 2, "cell": {"a": 3.805, "c": 5.678}, "sites": [["Co", "2a", 0.75, 0.25, 0], ["Zn", "2c", 0.25, 0.25, 0.2995], ["Ge", "2c", 0.25, 0.25, 0.7426]], "relaxed_in": "r²SCAN", "before_relaxation": {"source": "a calculated one from the Alexandria database", "space_group": "P4/nmm", "origin_choice": 2, "cell": {"a": 3.861, "c": 5.724}, "sites": [["Co", "2a", 0.75, 0.25, 0], ["Zn", "2c", 0.25, 0.25, 0.3006], ["Ge", "2c", 0.25, 0.25, 0.743]]}}, "values": {"formation_energy_eV_per_atom": -0.046, "energy_above_hull_meV_per_atom": 37, "cohesive_energy_eV_per_atom": 3.4, "band_gap_eV": 0.0, "states_at_fermi_level_per_eV_per_atom": 0.43, "unenhanced_sommerfeld_coefficient_mJ_per_K2_per_mol_of_atoms": 1.02, "density_g_per_cm3": 7.96, "volume_Å3_per_atom": 13.7, "magnetic_order": "none", "dimensions_of_bonding": 3, "is_polar": false, "nearest_neighbours_Å": {"Co–Ge": 2.4, "Zn–Ge": 2.52}, "neighbours": {"Co": "4 Ge at 2.40 Å, 4 Zn at 2.55 Å and 4 Co at 2.69 Å [cuboctahedron]", "Zn": "5 Ge (1 at 2.52 and 4 at 2.70 Å) and 4 Co at 2.55 Å", "Ge": "4 Co at 2.40 Å and 5 Zn (1 at 2.52 and 4 at 2.70 Å)"}, "shortest_distances_of_other_pairs_Å": {"Zn–Zn": 3.53, "Ge–Ge": 3.81}, "lowest_mixture_of_other_formulas": [{"formula": "CoGe", "space_group": "Pnma", "share_of_atoms": 0.545, "formation_energy_eV_per_atom": -0.104, "structure_is_by_analogy": true}, {"formula": "Co2Zn11", "space_group": "I-43m", "share_of_atoms": 0.394, "formation_energy_eV_per_atom": -0.065, "structure_is_from": "the Materials Project"}, {"formula": "Ge", "share_of_atoms": 0.061}], "energy_above_that_mixture_meV_per_atom": 37}, "notes_on_the_results": {"notes": ["The relaxed crystal is itself among the listed phases, one built by analogy with a form of MgCoGe.", "No lower state came from starting with parallel or opposed spins."]}, "run_times": {"relaxation_and_ground_state": ["The learned potential PET-OMat, first guess at the structure, which DFT may not use (6 atoms): 9 s on 4 vCPUs (AMD EPYC).", "r²SCAN single point, 13 runs: from 5 s (6 atoms, 392 k-points, light settings) to 22 s (12 atoms, 192 k-points, spin-polarised, light settings) on 4 vCPUs (AMD EPYC), summing to 2.5 min.", "r²SCAN relaxation (6 atoms, 490 k-points, 6 steps): 11 s on 4 vCPUs (AMD EPYC).", "r²SCAN single point with band energies (6 atoms, 500 k-points, bands at 224 k-points): 12 s on 4 vCPUs (AMD EPYC).", "Together these used 12 vCPU-minutes."]}}